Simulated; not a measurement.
{"formula": "ThO2", "space_group": "Fm-3m", "property": "Seebeck coefficient against doping and temperature", "of": {"carriers": "electrons"}, "method": {"name": "Boltzmann equation at a constant relaxation time, on HSE06's bands with spin–orbit coupling, as our own script fitted them to its levels and r²SCAN's", "program": "The DFT code and BoltzTraP2 26.3.1", "known_error": "In our only tests with gaps over 1 eV in r²SCAN, on three oxides and TiCoSb, whose gaps reach 2.2 eV, it fell short of all 14 measured coefficients, typically by a third."}, "notes": ["BoltzTraP2 interpolated the bands from 306 k-points that symmetry leaves distinct, and misses further points near the edges by about 7 meV.", "Each mass is that of one parabolic band with as many electrons and the same conductivity or Seebeck coefficient.", "While one sign of carrier conducts, the coefficient depends on how the relaxation time changes with energy, and not on its length. The second set of values has scattering in proportion to the density of states, which in doped crystals missed measurements by more, nearly always falling short, and sometimes had the wrong sign.", "Doping only moves the Fermi level in the static crystal's bands, which is crude at 10²¹ per cm³. Phonon drag and polarons are left out, and whether the crystal can be so doped or so heated isn't calculated.", "The remaining notes are on the crystal's structure and ground state.", "The gap in r²SCAN is typically 20 to 30% too narrow, by our tests."], "caution": "Some of these results are doubtful; see the notes after them.", "values": {"net_doping_per_cm3": [1e+18, 1e+19, 1e+20, 1e+21], "seebeck_coefficient_microvolt_per_K": {"300 K": [-771, -573, -376, -188], "600 K": [-846, -647, -449, -253], "900 K": [-884, -686, -487, -290]}, "seebeck_coefficient_with_scattering_by_density_of_states_microvolt_per_K": {"300 K": [-706, -508, -312, -139], "600 K": [-826, -628, -431, -243], "900 K": [-893, -696, -498, -305]}, "conductivity_over_relaxation_time_1e18_per_ohm_m_s": {"300 K": [0.029, 0.29, 2.9, 27], "600 K": [0.022, 0.22, 2.2, 22], "900 K": [0.02, 0.2, 2.0, 19]}, "fermi_level_above_the_conduction_band_bottom_eV": {"300 K": [-0.17, -0.11, -0.05, 0.02], "600 K": [-0.4, -0.28, -0.16, -0.03], "900 K": [-0.64, -0.46, -0.28, -0.1]}, "conductivity_mass_in_electron_masses": {"300 K": [0.97, 0.97, 0.98, 1.1], "600 K": [1.3, 1.3, 1.3, 1.3], "900 K": [1.4, 1.4, 1.4, 1.4]}, "seebeck_mass_in_electron_masses": {"300 K": [8.6, 8.6, 8.6, 8.7], "600 K": [7.6, 7.7, 7.6, 7.5], "900 K": [6.8, 6.9, 6.8, 6.7]}, "highest_power_factor_over_relaxation_time_1e10_W_per_m_K2_s": {"300 K": 95, "600 K": 140, "900 K": 160}, "doping_at_that_power_factor_per_cm3": {"300 K": 1e+21, "600 K": 1e+21, "900 K": 1e+21}, "seebeck_coefficient_at_that_power_factor_microvolt_per_K": {"300 K": -188, "600 K": -253, "900 K": -290}, "gap_of_these_bands_eV": 6.1}, "structure": {"cell": {"a": 5.602}, "sites": [["Th", "4a", 0, 0, 0], ["O", "8c", 0.25, 0.25, 0.25]], "relaxed_in": "r²SCAN", "starting_structure": "a measured one from the Crystallography Open Database"}, "ground_state": {"method": "r²SCAN", "program": "dft", "energy_above_hull_meV_per_atom": 0, "magnetic_order": "none"}, "notes_on_the_results": {"notes": ["The bands are r²SCAN's, corrected by a fit to HSE06's own levels at 58 k-points. Near the edges the fit misses a point that is left out of it by about 7 meV, on average.", "The bands have a gap of 6.10 eV, against a gap of 4.91 eV in r²SCAN with spin–orbit coupling. HSE06 places f bands only roughly, so these results would be unreliable if the narrow f bands of Th lay near a band edge, which this calculation doesn't tell.", "Within 0.3 eV of their bottom, the conduction bands have minima at a point near k = (0.68, 0.65, 0.08) (12 valleys) and at a point near k = (0.85, 0.17, 0.09) (48 valleys, 0.28 eV higher). Here k is in the reciprocal axes of the conventional cell. Valleys with a barrier of under 15 meV between them count as one.", "The highest power factor is sought among the dopings of 10¹⁷ to 10²¹ per cm³ that give the coefficient the carriers' own sign, and leave the Fermi level within 0.5 eV of the gap. At 300, 600 and 900 K it is still rising at one of those limits."]}, "run_times": {"this_property": ["r²SCAN+SOC single point with band energies, 7 runs (3 atoms, 6×6×6 k-mesh): from 6 s (bands at 10 k-points) to 14 s (bands at 186 k-points) on 4 vCPUs (AMD EPYC), summing to 62 s.", "Gaussian-process model of a hybrid's correction to the bands, 3 runs: 1 to 2 s each on 4 vCPUs (AMD EPYC), summing to 5 s.", "HSE06+SOC single point with band energies, 2 runs (3 atoms, 5×5×5 k-mesh, light settings): 13 s (bands at 20 k-points) and 15 s (bands at 28 k-points) on 16 vCPUs (AMD EPYC).", "BoltzTraP2, band interpolation and Boltzmann transport (3 atoms, 9 bands, 306 irreducible k-points): 36 s on 4 vCPUs (AMD EPYC).", "BoltzTraP2, band interpolation and search for valleys (3 atoms, 9 bands, 306 irreducible k-points): 27 s on 4 vCPUs (AMD EPYC).", "Together these used 16 vCPU-minutes."]}}